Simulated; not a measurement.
{"material": "AlN with In on 12.5% of the cation sites and La on 12.5% of the cation sites, stress-free", "series": ["AlN with 6 X on cation sites and 6 La on cation sites, in a cell of 48 formula units, stress-free: the element X changes", "AlN with 6 In on cation sites and 6 X on cation sites, in a cell of 48 formula units, stress-free: the element X changes", "AlN with n In on cation sites and n La on cation sites, in a cell of 48 formula units, stress-free: the number n changes"], "method": "Plane-wave PAW DFT in our DFT code, with static nuclei, in a neutral periodic cell of 48 formula units, Al36In6La6N48. Structures were searched with the learned potential PET-MAD, which also proposed the steps, and relaxed on r²SCAN+rVV10's forces at the k-point (¼, ¼, ¼). Values in r²SCAN, PBEsol and LDA are each relaxed again in that functional, on its own lattice, and HSE06's are single points on the r²SCAN+rVV10 structures. Energies, gaps and charges are taken on four k-points that include Γ, after a search for lower electronic states, which also tries spin in the main method, and in the others if the gap is narrow. A gap is between the last filled and the first empty level there, a defect's included. The smooth cutoff is centred at 570 eV, or 510 eV in HSE06. The cell's size and c/a are free, and it keeps its hexagonal shape. The cations are in one fixed quasi-random arrangement. Coordinations are Hoppe's effective ones, with their weighted bond lengths. The dopants' and vacancies' sites aren't searched again in the reversed state, so it can differ in energy. Uniform reversal is a climbing elastic band on which the columns of atoms along c are held in step. The atoms are otherwise free. A barrier is its top over the starting state. That top wasn't tested for a second unstable direction, so a lower way may lie beside it. The polarisation is half the charge that a reversal moves along c, by Berry phases. Those phases, and the images' and the reversed state's energies, are at (¼, ¼, ¼). The steepest slope is the field along c at which the band's own path would run downhill throughout. Nothing is relaxed in a field, so it only estimates the intrinsic coercive field. Real films switch by nuclei and moving walls, at lower fields. The free path holds no atoms, and its barrier depends on the cell's size. It was searched with PET-MAD, on which its way between the saddles rests. The other methods have only the saddle that is highest in the main one.", "known_errors": ["The checks against measurements give mean differences, for r²SCAN+rVV10 unless another method is named. Our marks were set beforehand. A value's is in brackets, and changes between compositions or stresses have to be within 50% of their size, with 80% going the right way.", "The polarisation, against the remanent one of AlScN, AlBN, AlYN, AlGdN, GaScN and ZnMgO films: 7% off on 15 values (mark 10%); the changes are 37% off; 6 of 6 go the right way. This met our marks.", "The steepest slope of a uniform reversal's energy against its polarisation, in stress-free cells, against alloy films' coercive fields: 4.0 times as large on 9 values (mark 50%). This missed our marks. In clamped AlScN it's 6 times. Films switch by nuclei and moving walls.", "That slope's relative changes, against those of coercive fields: the changes are 39% off; 12 of 14 go the right way. This met our marks.", "Barriers have no measured values. Other dopants weren't checked, nor the effects of vacancies.", "VASP's r²SCAN+rVV10 differs by 1% on 6 barriers (of 228 meV per formula unit on average).", "In undoped crystals, on 24 barriers (of 409 meV per formula unit on average), the differences from the RPA are 3% for r²SCAN+rVV10, 4% for r²SCAN, 8% for PBEsol, 4% for LDA and 2% for HSE06.", "The free path is searched twice, the second time harder, and the lower sound one is kept. ", "Our DFT code warns that the Berry phases' mesh is coarse, but 2×2×4 k-points changed 7 polarisations by 0.2% at most.", "Another quasi-random arrangement of the dopants changed 12 uniform barriers by 4% on average, and 19 meV per formula unit at most."], "starting_state": {"r²SCAN+rVV10": {"a_A": 3.261, "c_A": 5.212, "c_over_a": 1.598, "mean_u": 0.3829, "least_and_most_buckling_of_a_column_A": [0.27, 0.75], "volume_per_cation_site_A3": 24.01, "by_element": {"Al": {"coordination": 4.0, "bond_A": 1.914, "bader_charge_e": 2.49}, "La": {"coordination": 3.9, "bond_A": 2.33, "bader_charge_e": 1.8}, "In": {"coordination": 4.0, "bond_A": 2.149, "bader_charge_e": 1.54}, "N": {"coordination": 3.5, "bond_A": 1.936, "bader_charge_e": -2.28}}}, "gap_eV": {"r²SCAN+rVV10": 2.51, "HSE06": 3.31}}, "uniform_reversal": {"by the layered hexagonal structure": {"motion": "Each buckled layer flattens, and buckles the other way.", "barrier_meV_per_formula_unit": {"r²SCAN+rVV10": 306.0, "r²SCAN": 310.7, "PBEsol": 265.7, "LDA": 272.2, "HSE06": 303.0}, "polarisation_uC_per_cm2": {"r²SCAN+rVV10": 121.0, "r²SCAN": 120.7, "PBEsol": 120.5, "LDA": 122.5}, "steepest_slope_as_a_field_there_and_back_MV_per_cm": {"r²SCAN+rVV10": [31.7, 30.7], "r²SCAN": [32.6, 31.1], "PBEsol": [28.2, 27.5], "LDA": [29.0, 28.2]}, "reversed_state's_energy_meV_per_formula_unit": {"r²SCAN+rVV10": 6.3, "r²SCAN": 5.8, "PBEsol": 5.7, "LDA": 6.5}, "r²SCAN+rVV10": {"anions'_mean_travel_against_the_cations_A": 1.22, "effective_charge_of_an_anion_over_that_travel_e": -2.97, "images": {"charge_switched_uC_per_cm2": [0.0, 6.3, 16.5, 32.4, 55.8, 86.5, 120.9, 153.4, 183.7, 208.0, 224.7, 235.4, 242.0], "energy_meV_per_formula_unit": [0.0, 15.9, 63.7, 134.1, 212.4, 278.9, 305.9, 282.0, 219.5, 142.5, 72.2, 23.2, 6.3], "largest_force_left_eV_per_A": 0.07}}, "top": {"r²SCAN+rVV10": {"a_A": 3.44, "c_A": 4.589, "c_over_a": 1.334, "mean_u": 0.5, "least_and_most_buckling_of_a_column_A": [-0.02, 0.02], "volume_per_cation_site_A3": 23.51, "by_element": {"Al": {"coordination": 3.9, "bond_A": 1.936, "bader_charge_e": 2.5}, "La": {"coordination": 4.4, "bond_A": 2.352, "bader_charge_e": 1.8}, "In": {"coordination": 4.5, "bond_A": 2.178, "bader_charge_e": 1.59}, "N": {"coordination": 3.5, "bond_A": 1.959, "bader_charge_e": -2.29}}}, "gap_eV": {"r²SCAN+rVV10": 1.93, "HSE06": 2.61}}}}, "lowest_free_path_found": {"search": "PET-MAD relaxed 10 paths, towards 1 reversed state. The one that was kept, by its r²SCAN+rVV10 top, began as the route by the layered hexagonal structure, taken by single columns. It has 20 high summits in PET-MAD, of which r²SCAN+rVV10 refined 1.", "barrier_meV_per_formula_unit": {"r²SCAN+rVV10": 46.7, "r²SCAN": 40.1, "PBEsol": 50.2, "LDA": 54.9, "HSE06": 39.3}, "r²SCAN+rVV10": {"barrier_eV_per_cell": 2.24, "barrier_over_the_lowest_uniform_one": 0.15, "columns_at_the_top": {"under a fifth of the way": 6, "on their way": 1, "over four fifths of the way": 17}}, "top": {"r²SCAN+rVV10": {"a_A": 3.262, "c_A": 5.358, "c_over_a": 1.643, "mean_u": 0.5568, "least_and_most_buckling_of_a_column_A": [-0.83, 0.79], "volume_per_cation_site_A3": 24.69, "by_element": {"Al": {"coordination": 3.9, "bond_A": 1.903, "bader_charge_e": 2.49}, "La": {"coordination": 4.0, "bond_A": 2.345, "bader_charge_e": 1.84}, "In": {"coordination": 4.0, "bond_A": 2.154, "bader_charge_e": 1.55}, "N": {"coordination": 3.4, "bond_A": 1.926, "bader_charge_e": -2.29}}}, "gap_eV": {"r²SCAN+rVV10": 2.43, "HSE06": 3.23}}}, "changes": {"from": "AlN, stress-free", "the barrier to uniform reversal by the layered hexagonal structure, in meV per formula unit": {"r²SCAN+rVV10": 79.8, "r²SCAN": 75.9, "PBEsol": 71.2, "LDA": 78.1, "HSE06": 79.4, "methods_agree_on_the_sign": "yes"}, "the barrier on the lowest free path found, in meV per formula unit": {"r²SCAN+rVV10": -48.3, "r²SCAN": -51.3, "PBEsol": -42.3, "LDA": -41.1, "HSE06": -52.7, "methods_agree_on_the_sign": "yes"}, "the polarisation that reverses by the layered hexagonal structure, in μC/cm²": {"r²SCAN+rVV10": -14.0, "r²SCAN": -14.0, "PBEsol": -13.3, "LDA": -13.5, "methods_agree_on_the_sign": "yes"}}, "r²SCAN+rVV10_structure_at_the_top_by_the_layered_hexagonal_structure": {"cell_A": [[10.32, 0.0, 0.0], [0.0, 11.916, 0.0], [0.0, 0.0, 9.177]], "fractional_positions": {"Al": "0.9910 0.0072 0.9659; 0.1432 0.2445 0.9829; 0.9919 0.1612 0.2303; 0.1670 0.4129 0.1832; 0.9927 0.0068 0.4797; 0.1483 0.2509 0.4583; 0.9929 0.1655 0.7114; 0.1552 0.4058 0.7531; 0.9894 0.4985 0.9349; 0.0063 0.6754 0.2595; 0.1552 0.9305 0.2457; 0.9987 0.4965 0.5050; 0.1589 0.7661 0.4812; 0.9902 0.6694 0.6941; 0.1534 0.9242 0.7072; 0.3209 0.1753 0.2275; 0.5094 0.3989 0.2231; 0.5089 0.2437 0.4644; 0.3534 0.4937 0.9636; 0.5090 0.7511 0.9354; 0.5005 0.9310 0.2317; 0.5034 0.7609 0.5013; 0.5083 0.9220 0.7124; 0.8394 0.2451 0.9548; 0.6765 0.1565 0.2480; 0.6746 0.9957 0.4740; 0.8360 0.2476 0.4823; 0.6774 0.1559 0.6936; 0.8360 0.4108 0.7142; 0.6789 0.5076 0.9372; 0.8330 0.7484 0.9548; 0.8451 0.9180 0.2441; 0.6770 0.4999 0.4930; 0.8340 0.7539 0.4846; 0.6760 0.6738 0.7117; 0.8378 0.9179 0.7013", "La": "0.1441 0.7493 0.9777; 0.5102 0.2433 0.9695; 0.3290 0.6621 0.2243; 0.3189 0.4872 0.4674; 0.8580 0.4196 0.2183; 0.6654 0.6734 0.2179", "In": "0.3276 0.9989 0.9749; 0.3345 0.0068 0.4732; 0.3185 0.1697 0.7185; 0.5101 0.4107 0.7121; 0.3261 0.6689 0.7225; 0.6823 0.9874 0.9728", "N": "0.9967 0.0062 0.2337; 0.1449 0.2515 0.2167; 0.9961 0.1649 0.4756; 0.1328 0.4015 0.4704; 0.9923 0.0059 0.7123; 0.1414 0.2521 0.7257; 0.9900 0.1641 0.9665; 0.1424 0.4084 0.9647; 0.0563 0.5312 0.2211; 0.1456 0.7753 0.2585; 0.9965 0.6610 0.4867; 0.1480 0.9259 0.4831; 0.0015 0.5010 0.7191; 0.1401 0.7627 0.7051; 0.9602 0.6463 0.9669; 0.1441 0.9347 0.9693; 0.3292 0.0078 0.2307; 0.5092 0.2360 0.2440; 0.3226 0.1931 0.4525; 0.5298 0.4044 0.4715; 0.3292 0.9868 0.7182; 0.5135 0.2287 0.6930; 0.3019 0.1745 0.9932; 0.5218 0.4367 0.9586; 0.3421 0.4521 0.1827; 0.4887 0.7828 0.2217; 0.3319 0.6978 0.4907; 0.5162 0.9187 0.4878; 0.3159 0.4808 0.7455; 0.5182 0.7606 0.7158; 0.3623 0.6562 0.9577; 0.5022 0.9080 0.9560; 0.6719 0.9952 0.2398; 0.8330 0.2296 0.2334; 0.6760 0.1586 0.4724; 0.8374 0.4165 0.4924; 0.6767 0.9971 0.7065; 0.8320 0.2464 0.7033; 0.6991 0.1578 0.9677; 0.8336 0.4082 0.9398; 0.6536 0.4834 0.2174; 0.8597 0.7631 0.2409; 0.6654 0.6679 0.4901; 0.8374 0.9183 0.4757; 0.6886 0.5110 0.7132; 0.8353 0.7567 0.6985; 0.6725 0.6733 0.9406; 0.8582 0.9008 0.9693"}}, "run_times": ["one route's r²SCAN+rVV10 relaxations and elastic bands in our DFT code, with starts and steps from PET-MAD (96 atoms): 855 s on 8 vCPUs (AMD EPYC 9755).", "a search for paths with PET-MAD, and its r²SCAN+rVV10 saddles in our DFT code, 2 runs (96 atoms): 1,840 to 7,005 s each on 16 vCPUs (AMD EPYC 9755, Intel Xeon 6975P-C).", "r²SCAN+rVV10 single points in our DFT code, with a search for lower electronic states and Bader charges (96 atoms): 608 s on 8 vCPUs (AMD EPYC 9755).", "the phases, bands and saddle relaxed again in r²SCAN, in our DFT code, with steps from PET-MAD (96 atoms): 524 s on 8 vCPUs (AMD EPYC 9755).", "r²SCAN single points in our DFT code, with a search for lower electronic states (96 atoms): 88 s on 8 vCPUs (AMD EPYC 9755).", "the phases, bands and saddle relaxed again in PBEsol, in our DFT code, with steps from PET-MAD (96 atoms): 537 s on 8 vCPUs (AMD EPYC 9755).", "PBEsol single points in our DFT code, with a search for lower electronic states (96 atoms): 75 s on 8 vCPUs (AMD EPYC 9755).", "the phases, bands and saddle relaxed again in LDA, in our DFT code, with steps from PET-MAD (96 atoms): 709 s on 8 vCPUs (AMD EPYC 9755).", "LDA single points in our DFT code, with a search for lower electronic states (96 atoms): 64 s on 8 vCPUs (AMD EPYC 9755).", "HSE06 single points in our DFT code, with a search for lower electronic states (96 atoms): 33 s on one H100.", "r²SCAN+rVV10 single points in our DFT code, with a search for lower electronic states and Berry phases (96 atoms): 236 s on 8 vCPUs (AMD EPYC 9755).", "r²SCAN single points in our DFT code, with a search for lower electronic states and Berry phases (96 atoms): 182 s on 8 vCPUs (AMD EPYC 9755).", "PBEsol single points in our DFT code, with a search for lower electronic states and Berry phases (96 atoms): 202 s on 8 vCPUs (AMD EPYC 9755).", "LDA single points in our DFT code, with a search for lower electronic states and Berry phases (96 atoms): 108 s on 8 vCPUs (AMD EPYC 9755)."]}